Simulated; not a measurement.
{"fragment": "CH3CH2I", "formula": "C2H5I", "covered_by": "CH3*, 6 in the cell, or 5.9 a nm²", "face": "Ru(0001)", "about": "Part of a network of reactions for the thermal atomic layer deposition of Ru on itself. The slab was cut from the crystal at rev-vdW-DF2's lattice (a = 2.711, c = 4.276 Å), and is 6.4 Å thick, with its lowest 50% of atoms held. In rev-vdW-DF2's tests of this slab with Cl, CO and an adatom, a finer k-mesh than the energies' moved an energy of adsorption by up to 0.01 eV (0.5%), a wider cell (where the site was the same) by 0.01 eV (0.6%), and more held layers by 0.07 eV (3.3%), where the percentages are of those energies' mean size.", "method": "Plane-wave PAW DFT in our DFT code. rev-vdW-DF2 made the structures and vibrations, from starts that learned potentials proposed, and r²SCAN+rVV10, optB88-vdW and RPBE are single points on those structures. optB88-vdW is close kin to rev-vdW-DF2, so their agreement shows little. RPBE has no dispersion, so it binds large fragments too weakly, to the slab and to each other. A star marks what is adsorbed. Energies are electronic, with no zero-point energy unless they say so. PET-MAD ran with D3 dispersion. The slab is Ru64, with its lowest 32 atoms held, in a cell of 1.02 nm² by 25 Å, with a dipole correction. Its k-mesh is 2×2 shifted for structures and 3×3 shifted for energies, which are extrapolated from a Gaussian smearing of 0.2 eV. Each energy had a search for lower electronic states. rev-vdW-DF2's also tested for a magnet, and the other methods have spin only where it found one. In a bond or a structure the slab's atoms are marked (s) and the layer's (l), and z is from the slab's highest atom under the layer alone. Atoms count as bonded within 1.22 times the sum of their covalent radii plus 0.1 Å, and hollows of different stacking aren't told apart. Wavenumbers are with the slab held still, so by the reduced mass the stretch of a bond to one of its atoms is too low, by up to about half where that atom is much the lighter. The layer is held still too, so the stretch of a heavy atom's bond to one of its light atoms can be several times too low. The layer's copies are spectators, and whatever the equation names is added to them. Every structure has that same count, which stay whole on the slab but are arranged anew, and its energy is taken against the layer alone, as its own search arranged it, which needn't be the lowest way. What is added can squeeze the spectators into the rest of a small cell, which can cost more than on a wide face at this coverage. Only a metal atom that is added, bare or in a complex, may bond to spectators, and not if one of its ligands is their like. Any other bond to one counts as another species, and so as another step. Whether such a layer would form, or last at a process's temperature, isn't tested here.", "the_layer_alone_in_rev-vdW-DF2": {"copies_by_their_bonds": {"C to 3 Ru": 4, "C to 2 Ru": 2}}, "known_errors": ["Against 9 binding energies of H, O and small molecules on Ru, Rh and Ir, derived from measurements, the mean absolute error was 0.33 eV (29% of the mean size) in rev-vdW-DF2, 0.49 (43%) in r²SCAN+rVV10, 0.33 (29%) in optB88-vdW and 0.29 (25%) in RPBE. In rev-vdW-DF2, all of them were too strong. RPBE's error is mostly that of NH₃ and two alkanes, which it binds too weakly or not at all. In rev-vdW-DF2, 7 differences between them of over 0.2 eV (0.61 on average) were 25% off, and 100% had the right sign. So rev-vdW-DF2 missed our pass mark (0.2 eV and 25%, with differences under 50% off and 85% right in sign). Trends between faces are barely tested. No measured case had a halogen, a precursor or a large ligand, or was on Mo or a compound.", "That check is of clean faces. Among spectators only two values were checked, water's binding among O on Ru and CO's barrier to burning among O on Rh (with 0.44 of a layer, against the measured 0.5), and the mean absolute error was 0.18 eV (20% of the mean size) in rev-vdW-DF2, 0.33 (37%) in r²SCAN+rVV10, 0.18 (21%) in optB88-vdW and 0.27 (30%) in RPBE. These are too few for a pass.", "A lower arrangement may exist. A fragment that is no step's reactant has seldom had such a start.", "Of 161 random states and tops on covered faces, a search twice as long from another seed found one lower by over 0.1 eV for 29 (18%), by 1.12 eV at most, and only a higher one for 25. It found one for 1 of the 2 that had none.", "In 14 random cases with no spin in the narrower cells, VASP's r²SCAN+rVV10 gave the saddles' heights over their two ends within 0.008 eV of this program's on average (1.0% of their mean size), and 0.04 eV at worst."], "search": "The learned potential PET-MAD relaxed 56 starts, and then 32 changes to the lowest. Another learned potential relaxed the lowest again. DFT relaxed 5 of the proposed structures.", "reaction": "CH3CH2I(g) → CH3CH2I*", "its_energy_eV": {"covered": {"rev-vdW-DF2": -0.83, "r²SCAN+rVV10": -0.88, "optB88-vdW": -1.02, "signs": "differ, but only by RPBE's"}, "clean": {"rev-vdW-DF2": -1.43, "r²SCAN+rVV10": -1.64, "optB88-vdW": -1.4, "RPBE": -0.44}}, "rise_from_the_clean_face_eV": {"rev-vdW-DF2": 0.6, "r²SCAN+rVV10": 0.76, "optB88-vdW": 0.38, "signs": "agree"}, "in_rev-vdW-DF2": {"bonded": "I to 1 Ru", "bonded_on_the_clean_face": "I to 3 Ru", "bonds_to_the_slab_Å": {"I8–Ru(s)": [2.71]}, "own_bonds_Å": {"C1–H2": 1.1, "C1–H3": 1.1, "C1–H4": 1.1, "C1–C5": 1.51, "C5–H6": 1.1, "C5–H7": 1.1, "C5–I8": 2.28}, "bader_charge_e": 0.03, "bader_charges_e": {"C1": 0.04, "H2": 0.01, "H3": 0.01, "H4": 0.0, "C5": -0.13, "H6": 0.03, "H7": 0.03, "I8": 0.04}, "work_function_eV": {"the_layer_alone": 3.84, "with_it": 3.65}, "wavenumbers_cm-1": "41 55 62 80 98 130 213 247 369 689 908 926 1024 1125 1205 1357 1416 1429 1438 2923 2982 2995 3015 3058", "to_the_nearest_spectators_Å": ["H6–H(l) 2.23", "I8–H(l) 2.93", "I8–H(l) 3.03"], "structure_Å": "C1 0.00 0.00 4.51; H2 0.09 1.00 4.95; H3 0.36 -0.73 5.25; H4 0.68 -0.05 3.65; C5 -1.42 -0.32 4.12; H6 -1.54 -1.28 3.60; H7 -2.14 -0.25 4.95; I8 -2.28 1.18 2.64; Ru(s) -1.79 0.83 0.01; H(l) 0.00 -1.80 2.08; H(l) -5.09 0.54 2.15; H(l) 0.12 2.95 2.12"}, "run_times": ["a search for a fragment's layers with the learned potential PET-MAD (120 atoms): 2,572 s on 16 vCPUs (AMD EPYC).", "anneals by molecular dynamics, and relaxations with a learned potential, and not DFT (88 atoms): 100 s on one shared H100.", "relaxations with a learned potential, and not DFT, 2 runs (88 to 96 atoms): 2 to 3 s each on one shared H100.", "rev-vdW-DF2 relaxation of a slab in our DFT code, 9 runs (88 to 96 atoms): 51 to 300 s each on 16 vCPUs (AMD EPYC).", "rev-vdW-DF2 single point on a slab in our DFT code, with a search for lower electronic states, 5 runs (88 to 96 atoms): 25 to 472 s each on 16 vCPUs (AMD EPYC, Intel Xeon).", "a search for a fragment's poses with the learned potential PET-MAD (72 atoms): 176 s on 16 vCPUs (AMD EPYC).", "a search for a fragment's poses among spectators with the learned potential PET-MAD (96 atoms): 440 s on 16 vCPUs (AMD EPYC).", "r²SCAN+rVV10 single point on a slab in our DFT code, with a search for lower electronic states, 2 runs (88 to 96 atoms): 154 to 216 s each on 16 vCPUs (AMD EPYC).", "optB88-vdW single point on a slab in our DFT code, with a search for lower electronic states, 2 runs (88 to 96 atoms): 66 to 70 s each on 16 vCPUs (AMD EPYC).", "RPBE single point on a slab in our DFT code, with a search for lower electronic states, 2 runs (88 to 96 atoms): 59 to 69 s each on 16 vCPUs (AMD EPYC).", "rev-vdW-DF2 force constants of an adsorbate by finite differences in our DFT code, 2 runs (96 atoms): 556 to 604 s each on 16 vCPUs (AMD EPYC, Intel Xeon)."]}